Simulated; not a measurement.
{"formula": "SnS2", "space_group": "P-3m1", "property": "point defect", "of": {"defect": "Sb on Sn's site"}, "method": {"name": "HSE06 supercell at one k-point, with the atoms held where r²SCAN+rVV10 left them after a search in PBEsol, and corrected for its size", "program": "VASP 6.6.1, with our DFT code for the band gap and the permittivities, and pydefect 0.10.1 for the correction", "known_error": "Twenty donors' levels were 0.13 eV from measured ones on average, but the eight deeper than 0.1 eV were 0.3 off and the worst 1.2."}, "notes": ["Charges from +1 to −1 were calculated, in a supercell of 54 atoms whose images lie 11.0 Å apart. There, at one mean-value k-point, away from Γ, VASP relaxed seven defect structures with PBEsol, and then, with r²SCAN+rVV10, the best at each charge that the defect held. A relaxation stops, often at its first step in the second functional, once it is predicted to gain under 4 meV more in the first or 8 meV in the second, and that gain is counted. One that runs out of steps may have up to 50 meV left. The size correction (after Kumagai and Oba) uses a static permittivity of 5.6 to 17.0 by axis.", "VASP then ran HSE06 on three of the defect's structures and on the perfect cell, with the atoms held. Those are the states that were stable in r²SCAN or might become so, and the hybrid hasn't tested any other charge. The valence-band top is the perfect cell's highest level, moved by r²SCAN's step from its k-point to the true top, and the gap of 2.3 eV is HSE06's by our DFT code. These values leave out spin–orbit coupling, which hardly changes the ground state's gap.", "Only the nearest neighbours are listed, so longer bonds may be left out.", "The remaining notes are on the crystal's structure and ground state.", "The gap in r²SCAN+rVV10 is typically 20 to 30% too narrow, by our tests."], "structure": {"cell": {"a": 3.661, "c": 5.965}, "sites": [["Sn", "1a", 0, 0, 0], ["S", "2d", "1/3", "2/3", 0.2455]], "relaxed_in": "r²SCAN+rVV10", "starting_structure": "a measured one from the Crystallography Open Database"}, "values": {"host_band_gap_eV": 2.32, "stable_charges": [1, 0, -1], "transition_levels": [{"charges": "+1/0", "above_valence_band_eV": 1.5, "below_conduction_band_eV": 0.82}, {"charges": "0/-1", "above_valence_band_eV": 1.84, "below_conduction_band_eV": 0.48}]}, "ground_state": {"method": "r²SCAN+rVV10", "program": "our DFT code", "energy_above_hull_meV_per_atom": 0, "magnetic_order": "none"}, "notes_on_the_results": {"notes": ["As the Fermi level rises through the gap, the defect's charge goes from +1 to 0, then −1. (+1/0) lies 1.50 eV above the valence-band top and 0.82 eV below the conduction-band bottom. (0/−1) lies 1.84 eV above the valence-band top and 0.48 eV below the conduction-band bottom.", "Counting from the valence-band top, the study from r²SCAN+rVV10's energies, in the same gap, has (+1/0) at 1.45 eV; (0/−1) at 1.82 eV.", "At a charge of +1, it has 6 S at 2.54 Å, where Sn had 6 S at 2.57 Å. At a charge of 0, with one unpaired electron and 92% of the atoms' spin on one Sb and six S, it has 6 S at 2.62 Å, where Sn had 6 S at 2.57 Å. At a charge of −1, it has 6 S at 2.71 Å, where Sn had 6 S at 2.57 Å."]}, "run_times": {"this_property": ["Our DFT code, r²SCAN single point, 2 runs (3 atoms): 3 s (196 k-points) and 4 s (700 k-points) on 4 vCPUs.", "Our DFT code, r²SCAN single point with band energies, 4 runs (3 atoms): from 3 s (196 k-points, bands at 32 k-points) to 7 s (288 k-points, bands at 4 k-points) on 4 vCPUs, summing to 18 s.", "Our DFT code, HSE06 single point with band energies (3 atoms, 196 k-points, bands at 3 k-points): 13 s on 16 vCPUs (AMD EPYC).", "Our DFT code, r²SCAN DFPT Γ-point phonons, permittivity and Born charges with their ground state (3 atoms, 243 k-points, further k-points of its own for the field's response): 20 s on 4 vCPUs (AMD EPYC).", "pydefect, finite-size charge corrections, 9 runs: 2 to 3 s each on 4 vCPUs (AMD EPYC), summing to 20 s.", "Its runs, timed or not, include those on the perfect crystal, and the semilocal search for the defect's structures."]}}